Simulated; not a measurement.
{"material": "rutile TiO₂ with 1 Sr for Ti and 1 O vacancy in 16 formula units, in the lowest arrangement found, stress-free", "wanted": "its permittivity, soft modes and gap, as a capacitor's dielectric", "series": ["rutile TiO₂ with 1 M for Ti and 1 O vacancy in 16 formula units, in the lowest arrangement found, stress-free: M changes", "rutile TiO₂ with n times 1 Sr for Ti and 1 O vacancy, in the lowest arrangement found, stress-free: the share changes", "rutile TiO₂ with 1 Sr for Ti in 16 formula units, made neutral, in the lowest arrangement found, stress-free: what makes it neutral changes"], "method": "Plane-wave PAW DFT in VASP 6.6.1 (a patched build, r10), at 0 K and without spin, in a neutral periodic cell, Ti₁₅SrO₃₁. It has a cutoff of 600 eV, mostly the GW potentials, a correction for Pulay stress, and 8 k-points, moved a quarter of a step off Γ. The learned potential PET-MAD relaxed all 8 distinct arrangements of the added and missing atoms. It then searched for distortions from 178 shaken starts, and PBEsol relaxed its lowest 2 minima and went on from the lowest. The arrangements had two searches, of which the second and longer favoured symmetric ones, and replaced the first only if PBEsol put it 3 meV per formula unit lower. Each functional relaxed the atoms and the lattice itself, and went on downhill wherever a vibration at Γ was unstable, alone or with a strain, whose stiffness was taken from the learned potential. So only distortions with this cell's period were tried. Force constants are by central differences: along all 138 directions in PBEsol, and along the soft and polar ones (21 in r²SCAN+rVV10 and 26 in the LDA) in the others, with PBEsol's between the rest. Optical permittivities and Born charges are by perturbation theory, which VASP doesn't have for meta-GGAs. So each permittivity that is labelled r²SCAN+rVV10 has that functional's structure and forces, but PBEsol's optical part and Born charges on that structure. For fields of 1 MV/cm, the atoms are relaxed at fixed strain under the field's forces on their zero-field Born charges, with the symmetry that the field leaves. Gaps are on a finer mesh through Γ. A hybrid's is for the r²SCAN+rVV10 structure, as PBEsol's gap there plus the hybrid's change from it on a coarse mesh. The dielectric-dependent hybrid is PBE0 with its share of exact exchange set to 1 over PBEsol's mean optical permittivity there.", "definitions": "Permittivities are relative and at fixed strain, for one domain with classical ions at 0 K, and have no part from moving walls, hopping defects or carriers. a, b and c are the conventional axes of the ideal rutile structure, as this cell deforms them. Where it shears them, values along a, b and c are along the three perpendicular directions that lie nearest to them. A mean is a third of the trace. A numerical range is for every force constant being 0.1 eV/Å² stiffer or softer, and a permittivity is given as over a value where a direction that carries a dipole is too flat to resolve. The permittivity between two fields is the change in electric displacement over the change in field, each applied to the relaxed cell. An axis's soft mode is the lowest transverse vibration that gives at least a tenth of the ions' permittivity along it, or else the one that gives most. Where several give about a tenth, a slight change in the forces can change which that is. A negative frequency is an imaginary one. A polar distortion is one that allows a polarisation which the ions on their ideal sites wouldn't, and may be only a dopant's off-centring. Shifts are from the nearest ideal sites, less the anions' mean shift. Their polarisation has no part from the electrons, and includes that of the atoms that move around a dopant or vacancy, which isn't ferroelectricity. Space groups hold within 0.012 Å, and coordinations are Hoppe's effective ones. A cell's framework is the bonds of the cations on Ti's sites, up to 1.3 times each one's mean length. The cell counts as its phase while it keeps most of the ideal framework's bonds, gains few others, and keeps roughly its shape, so it may be tilted, distorted, or rebuilt around a dopant.", "known_errors": ["Against measurements, where the first method is judged by marks that were set beforehand. In these checks alone, a cell with any polar distortion counts as having a 1/ε of 0, since none of the measured crystals is ferroelectric.", "1/ε of rutile, anatase, SnO₂ and GeO₂ at room temperature, in r²SCAN+rVV10, PBEsol and the LDA: 7 values are off by a mean 27%, 31% and 21%, or with signs −23%, −31% and −19% (mark 20%). That misses.", "1/ε of rutile, titanates and BaZrO₃ under 50 K, in r²SCAN+rVV10, PBEsol and the LDA: 6 values are off by a mean 32%, 49% and 31%, or with signs −27%, −49% and −2.7% (mark 20%). That misses.", "1/ε between undoped oxides or their axes, in r²SCAN+rVV10, PBEsol and the LDA: 20 changes are off by 23%, 24% and 26% of their mean size (mark 50%); the sign is right in 20, 20 and 20 of 20 (mark 80%). That passes. Scored again afterwards, with each polar cell's own permittivity: 20 changes are off by 24%, 26% and 26% of their mean size; the sign is right in 20, 19 and 20 of 20.", "1/ε with doping or alloying, in rutile, perovskites and MgO, where Al in rutile has only a sign, in r²SCAN+rVV10, PBEsol and the LDA: 7 changes are off by 132%, 122% and 136% of their mean size (mark 50%); the sign is right in 8, 5 and 7 of 10 (mark 80%). That misses. Scored again afterwards, with each polar cell's own permittivity: 7 changes are off by 62%, 72% and 63% of their mean size; the sign is right in 8, 6 and 7 of 10.", "SrTiO₃'s permittivity between ±1 MV/cm at room temperature, from a fit that is probably extrapolated, and which of two directions in rutile a field lowers more, in r²SCAN+rVV10, PBEsol and the LDA: 1 value is off by 39%, 54% and 17%, or with signs 39%, 54% and 17% (mark 30%); the sign is right in 1, 1 and 1 of 1 (mark 100%). That misses.", "Undoped oxides' soft modes at room temperature, in r²SCAN+rVV10, PBEsol and the LDA: 11 values are off by a mean 17%, 27% and 15%, or with signs −14%, −27% and −9% (mark 15%). That misses.", "Undoped oxides' lattice constants at room temperature, in r²SCAN+rVV10, PBEsol and the LDA: 12 values are off by a mean 0.2%, 0.3% and 1.2%, or with signs −0.2%, −0.3% and −1.2% (mark 0.5%). That passes.", "Undoped oxides' optical permittivity, which for the first method is PBEsol's on its structure, in r²SCAN+rVV10, PBEsol and the LDA: 7 values are off by a mean 15%, 16% and 15%, or with signs 15%, 16% and 15% (mark 10%). That misses.", "Undoped oxides' gaps, mostly optical ones, in HSE06, the dielectric-dependent hybrid, r²SCAN+rVV10, PBEsol and the LDA: 18 values are off by a mean 8%, 6%, 29%, 42% and 40%, or with signs −2.6%, 3.0%, −29%, −42% and −40% (mark 10%); 11 changes are off by 38%, 20%, 38%, 48% and 43% of their mean size (mark 50%); the sign is right in 10, 11, 10, 9 and 10 of 11 (mark 80%). That passes.", "Undoped rutile TiO₂ is much too soft here. Its permittivity in r²SCAN+rVV10 is about 270 along a and 440 along c, against a measured 90 and 167 at room temperature, and 115 and 251 at 4 K (Samara and Peercy). So it probably turns polar too readily with strain or dopants. In PBEsol even the stress-free crystal distorts, by its vibration at (½, ½, ¼), which the real one doesn't.", "A ferroelectric cell's permittivity is that of one frozen domain. So a dopant or strain that makes it more polar can lower it here, and yet raise it at room temperature, by bringing the Curie point nearer. No such permittivity has a check against measurements.", "A finer k-mesh moved a soft mode's force constant by up to 0.1 eV/Å² in rutile, anatase and SrTiO₃, which is about 3% of a permittivity of 100, and 30% of one of 1,000. Equivalent axes can differ by as much. Four cases were repeated whole on finer meshes, which moved their gaps by under 1%.", "In the first 63 repeats in Quantum ESPRESSO, with other potentials, PBEsol's 1/ε differed by a median 3%. Soft crystals differed more: KTaO₃'s permittivity was about 330 here and 2,500 there, and BaO's 109 and 75.", "A doped cell is one arrangement, and not an average over them. So the arrangement, and the cell's shape, can decide the sign of a change, and of a trend with the share.", "The learned potential slightly favours polar forms. Of the first 135 cells that were searched again from another seed, two ended lower, by 1 and 4 meV per formula unit. "], "doubts": ["Some of these results are doubtful; see the notes after them."], "static_permittivity_along_a_b_c": {"r²SCAN+rVV10": [92.1, 92.1, 195], "PBEsol": [104, 104, 184], "LDA": [93.5, 93.5, 212]}, "mean_static_permittivity": {"r²SCAN+rVV10": 126, "PBEsol": 131, "LDA": 133}, "principal_static_permittivities": {"r²SCAN+rVV10": [57.5, 120, 202], "PBEsol": [52.3, 145, 194], "LDA": [74.0, 109, 217]}, "optical_permittivity_along_a_b_c": {"PBEsol on the r²SCAN+rVV10 structure": [6.47, 6.47, 7.71], "PBEsol": [6.39, 6.39, 7.62], "LDA": [6.59, 6.59, 7.81]}, "along c (the most polarisable axis in PBEsol)": {"static_permittivity's_numerical_range": {"r²SCAN+rVV10": [179, 215], "PBEsol": [171, 199], "LDA": [194, 235]}, "permittivity_between_fields_of_±1_MV_per_cm": {"r²SCAN+rVV10": 196, "PBEsol": 230, "LDA": 189}, "polarisation_gained_in_each_field_uC_per_cm2": {"r²SCAN+rVV10": [12.44, 22.15], "PBEsol": [12.96, 27.68], "LDA": [12.85, 20.47]}, "energy_stored_in_each_field_J_per_cm3": {"r²SCAN+rVV10": [5.68, 9.77], "PBEsol": [6.01, 14.06], "LDA": [5.8, 8.99]}}, "soft_mode_along_a_b_c_per_cm": {"r²SCAN+rVV10": [68, 68, 67], "PBEsol": [60, 60, 77], "LDA": [68, 68, 67]}, "its_share_of_the_ions'_permittivity": {"r²SCAN+rVV10": [0.2, 0.2, 0.42], "PBEsol": [0.27, 0.27, 0.14], "LDA": [0.16, 0.16, 0.45]}, "the_cell's_lowest_and_highest_optical_vibration_per_cm": {"PBEsol": [60, 871]}, "gap_eV": {"r²SCAN+rVV10": 2.39, "PBEsol": 2.05, "LDA": 1.99, "HSE06": 3.6, "dielectric-dependent hybrid": 3.36}, "dielectric-dependent_hybrid's_share_of_exact_exchange": 0.145, "space_group": {"r²SCAN+rVV10": "Cm, whose arrangement is itself polar", "PBEsol": "Cm, whose arrangement is itself polar", "LDA": "Cm, whose arrangement is itself polar"}, "a_b_c_A": {"r²SCAN+rVV10": [4.632, 4.632, 2.967], "PBEsol": [4.641, 4.641, 2.959], "LDA": [4.591, 4.591, 2.936]}, "angles_deg": {"r²SCAN+rVV10": [89.5, 89.5, 88.8], "PBEsol": [89.5, 89.5, 88.7], "LDA": [89.6, 89.6, 89.0]}, "volume_per_formula_unit_A3": {"r²SCAN+rVV10": 31.82, "PBEsol": 31.85, "LDA": 30.94}, "mean_polar_shift_of_Ti_along_a_b_c_A": {"r²SCAN+rVV10": [0.0, 0.0, 0.05], "PBEsol": [0.004, 0.004, 0.059], "LDA": [-0.007, -0.007, 0.045]}, "polarisation_of_the_ions'_shifts_by_formal_charges_uC_per_cm2": {"r²SCAN+rVV10": 13.5, "PBEsol": 14.8, "LDA": 13.7}, "what_explains_them_in_r²SCAN+rVV10": {"by_element": {"Ti": {"mean_bond_A": 1.938, "shortest_bond_A": 1.74, "coordination": 5.5, "largest_shift_A": 0.45, "mean_PBEsol_born_charge_along_a_b_c_e": [5.61, 5.61, 6.94]}, "Sr": {"mean_bond_A": 2.382, "shortest_bond_A": 2.282, "coordination": 5.1, "largest_shift_A": 0.9, "mean_PBEsol_born_charge_along_a_b_c_e": [3.1, 3.1, 2.67]}, "O": {"largest_shift_A": 0.23, "mean_PBEsol_born_charge_along_a_b_c_e": [-2.81, -2.81, -3.44]}}, "framework's_bonds": {"ideal": 93, "lost": 0, "new": 2}, "cations_on_the_sites_beside_each_anion_vacancy": ["Sr Ti Ti"], "valence_edge": {"over_the_mean_potential_at_the_oxygen_cores_eV": 122.7, "elements'_shares": {"O": 0.97}}, "conduction_edge": {"over_the_mean_potential_at_the_oxygen_cores_eV": 125.1, "elements'_shares": {"Ti": 0.94, "O": 0.06}}}, "changes": {"from": "rutile TiO₂, stress-free", "1000 over the mean static permittivity": {"r²SCAN+rVV10": 4.8, "PBEsol": 5.6, "LDA": 3.4, "methods_agree_on_the_sign": "yes"}, "the permittivity between fields of ±1 MV/cm along the most polarisable axis": {"r²SCAN+rVV10": -108.0, "PBEsol": -185.0, "LDA": -83.0, "methods_agree_on_the_sign": "yes"}, "the gap, in eV": {"r²SCAN+rVV10": 0.18, "PBEsol": 0.18, "LDA": 0.15, "HSE06": 0.2, "dielectric-dependent hybrid": 0.36, "methods_agree_on_the_sign": "yes"}}, "r²SCAN+rVV10_structure": {"cell_A": [[4.704, 4.704, 5.974], [4.654, 4.654, -5.896], [-4.609, 4.559, -5.935]], "fractional_positions": {"Ti": "0.1360 0.3630 0.0000; 0.9973 0.0127 0.0000; 0.1347 0.8803 0.5007; 0.0083 0.5089 0.4977; 0.3831 0.6290 0.5000; 0.2544 0.2649 0.4936; 0.6341 0.3810 0.4993; 0.5106 0.0066 0.5023; 0.8831 0.1290 0.5000; 0.2157 0.7202 0.0000; 0.6749 0.8762 0.0000; 0.4885 0.4982 0.0000; 0.8569 0.5922 0.0000; 0.7334 0.2435 0.0000; 0.7608 0.7585 0.5064", "Sr": "0.3618 0.0284 0.0000", "O": "0.0914 0.1041 0.4924; 0.2095 0.2960 0.6714; 0.4688 0.0286 0.7092; 0.0208 0.4770 0.2955; 0.0824 0.5887 0.0000; 0.2814 0.2218 0.3083; 0.1278 0.1604 0.0000; 0.3406 0.3685 0.0000; 0.6158 0.0906 0.0000; 0.0477 0.9764 0.8101; 0.2749 0.7368 0.8079; 0.1494 0.6594 0.4943; 0.3468 0.8490 0.5033; 0.5229 0.4765 0.8055; 0.2376 0.7866 0.1899; 0.3977 0.4104 0.4936; 0.5990 0.5965 0.5076; 0.7738 0.2207 0.8023; 0.4669 0.5447 0.1921; 0.6551 0.1538 0.5057; 0.8435 0.3522 0.4967; 0.7174 0.2820 0.1945; 0.9715 0.0230 0.1977; 0.7253 0.7725 0.7045; 0.9732 0.5300 0.6917; 0.5381 0.9674 0.3286; 0.7596 0.7378 0.2908; 0.6511 0.6610 0.0000; 0.8700 0.8384 0.0000; 0.8996 0.3897 0.0000; 0.9041 0.9041 0.5064"}}, "notes_on_the_results": {"doubts": ["The rutile cell is partly rebuilt, since its framework has 2 bonds that the ideal phase lacks.", "In r²SCAN+rVV10 a field of 1 MV/cm seems to switch the cell to another polarisation or form, which may even lie slightly lower, so the permittivity between the fields includes that jump, and may not be reversible.", "In PBEsol a field of 1 MV/cm polarises it over 50% more than its static permittivity would, so it's probably driven into or near another form, and may not come back.", "In r²SCAN+rVV10, PBEsol and the LDA the cell is polar, so its permittivity may be a frozen ferroelectric's, and far from that at room temperature."]}, "run_times": ["a search with the learned potential PET-MAD, 4 runs (47 atoms): 161 to 378 s each on 16 vCPUs (AMD EPYC, Intel Xeon).", "a search with the learned potential PET-MAD, 4 runs (47 atoms): 321 to 392 s each on 32 vCPUs (AMD EPYC, Intel Xeon).", "PBEsol relaxation in VASP, 13 runs (47 atoms): 115 to 1,247 s each on 32 vCPUs (AMD EPYC, Intel Xeon).", "PBEsol forces on displaced atoms in VASP, 20 runs (47 atoms): 1,056 to 2,560 s each on 32 vCPUs (AMD EPYC, Intel Xeon).", "r²SCAN+rVV10 relaxation in VASP, 6 runs (47 atoms): 482 to 1,608 s each on 32 vCPUs (AMD EPYC).", "PBEsol permittivity and Born charges by perturbation theory in VASP, 3 runs (47 atoms): 2,029 to 3,401 s each on 32 vCPUs (AMD EPYC, Intel Xeon).", "r²SCAN+rVV10 forces on displaced atoms in VASP, 13 runs (47 atoms): 795 to 1,911 s each on 32 vCPUs (AMD EPYC, Intel Xeon).", "r²SCAN+rVV10 relaxation under constant forces in VASP, 6 runs (47 atoms): 884 to 3,104 s each on 32 vCPUs (AMD EPYC, Intel Xeon).", "r²SCAN+rVV10 levels on a fine mesh in VASP (47 atoms): 1,259 s on 32 vCPUs (AMD EPYC).", "PBEsol relaxation under constant forces in VASP, 3 runs (47 atoms): 809 to 1,265 s each on 32 vCPUs (AMD EPYC).", "PBEsol levels on a fine mesh in VASP, 5 runs (47 atoms): 603 to 1,258 s each on 32 vCPUs (AMD EPYC, Intel Xeon).", "LDA relaxation in VASP, 4 runs (47 atoms): 156 to 1,258 s each on 32 vCPUs (AMD EPYC, Intel Xeon).", "LDA forces on displaced atoms in VASP, 8 runs (47 atoms): 268 to 2,413 s each on 32 vCPUs (AMD EPYC).", "LDA permittivity and Born charges by perturbation theory in VASP (47 atoms): 2,399 s on 32 vCPUs (AMD EPYC).", "LDA relaxation under constant forces in VASP, 2 runs (47 atoms): 1,002 to 1,191 s each on 32 vCPUs (AMD EPYC).", "LDA levels on a fine mesh in VASP (47 atoms): 488 s on 32 vCPUs (Intel Xeon).", "HSE06 single point in VASP, 4 runs (47 atoms): 1,091 to 1,998 s each on 32 vCPUs (AMD EPYC, Intel Xeon).", "dielectric-dependent hybrid single point in VASP (47 atoms): 2,083 s on 32 vCPUs (AMD EPYC)."]}